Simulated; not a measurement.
{"formula": "LaTiAsO2", "space_group": "Cmcm", "property": "Seebeck coefficient against doping and temperature", "of": {"carriers": "holes"}, "method": {"name": "Boltzmann equation at a constant relaxation time, on HSE06's bands with spin–orbit coupling, as our own script fitted them to its levels and r²SCAN's", "program": "The DFT code and BoltzTraP2 26.3.1", "known_error": "In our tests on five undoped semimetals at 300 K, it had the wrong sign in two, and missed the measured coefficients by 8 to 79 μV/K, while it gave another, Fe₂VAl, a false gap of about 1 eV. In later tests with the DFT code on ScAs and WSi₂, whose bands overlap by over 1 eV, it had the right signs, and missed their small coefficients by up to 7 μV/K. In our tests on 16 doped crystals with gaps under 1 eV in r²SCAN, it missed 66 measured coefficients by 20 μV/K in the median, and nine in ten by under 70."}, "notes": ["BoltzTraP2 interpolated the bands from 494 k-points that symmetry leaves distinct, and misses further points near the edges by about 2 meV.", "Each mass is that of one parabolic band with as many holes and the same conductivity or Seebeck coefficient. Those are of the holes alone, and count the undoped crystal's own among them.", "While one sign of carrier conducts, the coefficient depends on how the relaxation time changes with energy, and not on its length. The second set of values has scattering in proportion to the density of states, which in doped crystals missed measurements by more, nearly always falling short, and sometimes had the wrong sign.", "Doping only moves the Fermi level in the static crystal's bands, which is crude at 10²¹ per cm³. Phonon drag and polarons are left out, and whether the crystal can be so doped or so heated isn't calculated."], "caution": "Some of these results are doubtful; see the notes after them.", "structure": {"cell": {"a": 3.796, "b": 11.726, "c": 7.131}, "sites": [["La", "4c", 0, 0.2733, 0.25], ["Ti", "4a", 0, 0, 0], ["As", "4c", 0, 0.5441, 0.25], ["O", "8f", 0, 0.1583, 0.5503]], "relaxed_in": "r²SCAN", "starting_structure": "a guess, made by putting other elements into another crystal's structure, and relaxing or resizing it with learned potentials"}, "values": {"net_doping_per_cm3": [1e+18, 1e+19, 1e+20, 1e+21], "seebeck_coefficient_microvolt_per_K": {"300 K": [-1, 139, 44, null], "600 K": [-12, 63, 78, null], "900 K": [-2, 25, 92, null]}, "seebeck_coefficient_with_scattering_by_density_of_states_microvolt_per_K": {"300 K": [10, 99, 20, null], "600 K": [31, 62, 42, null], "900 K": [50, 58, 55, null]}, "seebeck_coefficient_by_axis_microvolt_per_K": {"a": {"300 K": [-111, 138, 51, null], "600 K": [-88, 4, 88, null], "900 K": [-71, -37, 99, null]}, "b": {"300 K": [142, 124, -1, null], "600 K": [74, 98, 14, null], "900 K": [32, 45, 37, null]}, "c": {"300 K": [43, 139, 41, null], "600 K": [23, 86, 74, null], "900 K": [33, 56, 90, null]}}, "conductivity_over_relaxation_time_1e18_per_ohm_m_s": {"300 K": [1.3, 2.8, 22, null], "600 K": [4.7, 5.1, 20, null], "900 K": [9.3, 9.5, 19, null]}, "conductivity_over_relaxation_time_by_axis_1e18_per_ohm_m_s": {"a": {"300 K": [1.1, 1.7, 19, null], "600 K": [4.5, 4.4, 17, null], "900 K": [9.5, 9.3, 17, null]}, "b": {"300 K": [0.049, 0.14, 0.49, null], "600 K": [0.13, 0.17, 0.42, null], "900 K": [0.22, 0.23, 0.37, null]}, "c": {"300 K": [2.6, 6.5, 47, null], "600 K": [9.5, 11, 43, null], "900 K": [18, 19, 41, null]}}, "undoped_seebeck_coefficient_microvolt_per_K": {"300 K": -50, "600 K": -21, "900 K": -5}, "undoped_seebeck_coefficient_with_scattering_by_density_of_states_microvolt_per_K": {"300 K": -23, "600 K": 27, "900 K": 49}, "undoped_seebeck_coefficient_by_axis_microvolt_per_K": {"a": {"300 K": -150, "600 K": -97, "900 K": -75}, "b": {"300 K": 119, "600 K": 70, "900 K": 31}, "c": {"300 K": -5, "600 K": 14, "900 K": 31}}, "undoped_conductivity_over_relaxation_time_1e18_per_ohm_m_s": {"300 K": 1.3, "600 K": 4.7, "900 K": 9.3}, "undoped_conductivity_over_relaxation_time_by_axis_1e18_per_ohm_m_s": {"a": {"300 K": 1.2, "600 K": 4.6, "900 K": 9.6}, "b": {"300 K": 0.043, "600 K": 0.13, "900 K": 0.22}, "c": {"300 K": 2.6, "600 K": 9.4, "900 K": 18}}, "undoped_carriers_of_each_sign_per_cm3": {"300 K": 2e+18, "600 K": 9.6e+18, "900 K": 2.4e+19}, "fermi_level_below_the_valence_band_top_eV": {"300 K": [-0.01, 0.04, 0.21, null], "600 K": [-0.01, 0.02, 0.2, null], "900 K": [0.01, 0.03, 0.18, null]}, "conductivity_mass_in_electron_masses": {"300 K": [0.11, 0.11, 0.13, null], "600 K": [0.12, 0.12, 0.14, null], "900 K": [0.13, 0.13, 0.15, null]}, "seebeck_mass_in_electron_masses": {"300 K": [0.32, 0.32, 0.31, null], "600 K": [0.32, 0.32, 0.3, null], "900 K": [0.31, 0.31, 0.29, null]}, "highest_power_factor_over_relaxation_time_1e10_W_per_m_K2_s": {"300 K": 6.9, "600 K": 15, "900 K": 16}, "doping_at_that_power_factor_per_cm3": {"300 K": 3e+19, "600 K": 6e+19, "900 K": 1e+20}, "seebeck_coefficient_at_that_power_factor_microvolt_per_K": {"300 K": 91, "600 K": 106, "900 K": 92}, "with_a_coefficient_of_at_least_100_microvolt_per_K": {"highest_power_factor_over_relaxation_time_1e10_W_per_m_K2_s": {"300 K": 6.8}, "doping_at_that_power_factor_per_cm3": {"300 K": 3e+19}, "seebeck_coefficient_at_that_power_factor_microvolt_per_K": {"300 K": 101}}, "gap_of_these_bands_eV": 0.04}, "ground_state": {"method": "r²SCAN", "program": "dft", "energy_above_hull_meV_per_atom": 0, "magnetic_order": "none"}, "notes_on_the_results": {"notes": ["The bands are r²SCAN's, corrected by a fit to HSE06's own levels at 54 k-points. Near the edges the fit misses a point that is left out of it by about 11 meV, on average.", "The bands have a gap of 0.04 eV, against an overlap of 0.09 eV in r²SCAN with spin–orbit coupling. A narrow gap or an overlap can change much with the method, and these results with it. HSE06 was made self-consistent on a thin k-mesh, which can widen a narrow gap by about 0.05 eV. HSE06 places f bands only roughly, so these results would be unreliable if the narrow f bands of La lay near a band edge, which this calculation doesn't tell.", "Within 0.3 eV of their top, the valence bands have maxima at Γ (one valley).", "If the real crystal has a gap, even HSE06 may leave it too narrow or closed, since the structure was relaxed without one, which can move the bonds that set it.", "The undoped crystal's own electrons and holes change the coefficient by 10 μV/K or more up to 10¹⁹ per cm³ at 300 K, up to 10¹⁹ at 600 K and up to 10²⁰ at 900 K, and the second set's often at heavier doping and lower temperature too. Those values, of which some even have their sign reversed, hang on the gap, and on giving electrons and holes the same relaxation time.", "The undoped values hang on the gap, and the coefficient above all on the assumption that electrons and holes have the same relaxation time. At 600 and 900 K the two sets disagree even in its sign, so the bands alone don't settle it.", "A null Seebeck coefficient at one doping is where the Fermi level would lie over 0.5 eV beyond the gap, which wasn't calculated.", "The values without an axis are for grains of all orientations side by side. It can conduct under 5% as well along b as it does at best, so the coefficient there is of little use, and a few carriers of the other sign can set it.", "The highest power factor is sought among the dopings of 10¹⁷ to 10²¹ per cm³ that give the coefficient the carriers' own sign, and leave the Fermi level within 0.5 eV of the gap. At 300 and 900 K its coefficient is under 100 μV/K in size, so the carriers' own conduction of heat would leave a poor thermoelectric.", "The remaining notes are on the crystal's structure and ground state.", "The ground state's bands, in r²SCAN, touch or overlap only slightly, and that functional can close a real gap."]}, "run_times": {"this_property": ["r²SCAN+SOC single point with band energies, 8 runs (10 atoms, 324 k-points): from 12 s (bands at 12 k-points) to 37 s (bands at 126 k-points) on 16 vCPUs (AMD EPYC), summing to 3.2 min.", "Gaussian-process model of a hybrid's correction to the bands, 4 runs: 1 s each on 4 vCPUs (Intel Xeon), summing to 4 s.", "HSE06+SOC single point with band energies, 3 runs (10 atoms, 36 k-points, light settings): from 80 s to 83 s (both of those: bands at 12 k-points) on 16 vCPUs (AMD EPYC), summing to 4.1 min.", "BoltzTraP2, band interpolation and Boltzmann transport (10 atoms, 5 bands, 494 irreducible k-points): 17 s on 4 vCPUs (Intel Xeon).", "BoltzTraP2, band interpolation and search for valleys (10 atoms, 5 bands, 494 irreducible k-points): 16 s on 4 vCPUs (Intel Xeon).", "Together these used 2.0 vCPU-hours."]}}